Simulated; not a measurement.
{"formula": "Nb5Se2", "space_group": "I4/mmm", "property": "one free layer's structure and bands, and the energy to peel it off the crystal", "method": {"name": "r²SCAN+rVV10", "program": "dft", "known_error": "In our tests its exfoliation energies lay within the wide scatter of measurements for three crystals and 35% under the one measurement for a fourth, and of gapless layers only graphene has been compared, whose work function it put 0.3 eV too low."}, "notes": ["The layer's values leave out spin–orbit coupling.", "The shortest contact between the crystal's layers is Se–Se.", "The layer was relaxed with about 14 Å of vacuum between its images, keeping its symmetry, and wasn't tested for distortions or unstable vibrations. Its cell is converged to about 0.3% by its stress, with any steps made between relaxations in fixed cells.", "The space group and the ground state are the bulk crystal's, as are the sizes of the errors in the later notes, though their warnings about the method hold for the layer too."], "values": {"exfoliation_energy_meV_per_Å2": 33.9, "exfoliation_energy_meV_per_atom": 55, "layer_band_gap_eV": 0.0, "layer_states_at_fermi_level_per_eV_per_atom": 0.69, "layer_work_function_eV": 4.13, "layer_magnetic_order": "none", "layer_thickness_between_outermost_nuclei_Å": 8.96, "layer_strain_when_freed_percent": -0.2, "layer_spacing_in_the_crystal_Å": 11.7, "shortest_contact_between_layers_Å": 3.66}, "structure": {"free_layer": {"layer_group_in_its_standard_setting": "p4/mmm", "cell": {"a": 3.354, "b": 3.354, "gamma": 90.0}, "columns": ["element", "x", "y", "height_Å"], "atoms": [["Nb", 0.0, 0.0, -3.275], ["Nb", 0.5, 0.5, -1.615], ["Nb", 0.0, 0.0, 0.0], ["Nb", 0.5, 0.5, 1.615], ["Nb", 0.0, 0.0, 3.275], ["Se", 0.5, 0.5, -4.478], ["Se", 0.5, 0.5, 4.478]], "relaxed_in": "r²SCAN+rVV10"}, "bulk_crystal": {"cell": {"a": 3.36, "c": 23.393}, "sites": [["Nb", "2a", 0, 0, 0], ["Nb", "4e", 0, 0, 0.1403], ["Nb", "4e", 0, 0, 0.4312], ["Se", "4e", 0, 0, 0.3094]], "relaxed_in": "r²SCAN+rVV10", "starting_structure": "a calculated one, made by putting other elements into a structure from the Materials Project or the Crystallography Open Database and relaxing it with the learned potential PET-OMat"}}, "ground_state": {"method": "r²SCAN+rVV10", "program": "dft", "energy_above_hull_meV_per_atom": 14, "magnetic_order": "none"}, "run_times": {"this_property": ["r²SCAN+rVV10 single point, 2 runs (7 atoms, 1,734 k-points): 14 to 23 s each on 16 vCPUs (AMD EPYC).", "r²SCAN+rVV10 single point, 4 runs (7 atoms, 289 k-points, cell with vacuum): from 14 s to 42 s (spin-polarised) on 4 vCPUs, summing to 94 s.", "r²SCAN+rVV10 relaxation in a fixed cell, 3 runs (7 atoms, 289 k-points, cell with vacuum): from 9 s (5 steps) to 10 s (4 steps) on 16 vCPUs (AMD EPYC), summing to 28 s.", "r²SCAN+rVV10 single point with band energies (7 atoms, 289 k-points, bands at 100 k-points, cell with vacuum): 9 s on 16 vCPUs (AMD EPYC).", "Together these used 26 vCPU-minutes."]}}